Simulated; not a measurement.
{"formula": "Cs2HgU3S8", "space_group": "Cm", "property": "electric field gradients and quadrupole couplings", "method": {"name": "r²SCAN+rVV10", "program": "dft", "known_error": "These runs use the DFT code's usual PAW data, as the ground state did."}, "notes": ["The gradients are for atoms at rest. Vzz is the tensor's principal value of largest size. A coupling is the size of eQVzz/h, for the isotope's tabulated quadrupole moment Q (Stone, IAEA, INDC(NDS)-0833, 2021). A site's number counts its element's sites in the structure's order.", "Spin–orbit coupling is left out, which can move the gradients at and beside Hg and U. In our tests it moved some heavy elements' by next to nothing, and Bi's in Bi₂Se₃ by over half.", "We haven't compared a gradient at Hg with measurement, so the known error doesn't cover it.", "The gradients are those of the magnetic state, whose order, uneven filling of the orbitals or slight distortion can give a site a gradient or an asymmetry that the structure's symmetry forbids. Where it makes a site's atoms differ, the largest is given. An NQR line leaves out the hyperfine field of that order, which would split it.", "The remaining notes are on the crystal's structure and ground state.", "A partly filled 5f shell has several states in r²SCAN, and a calculation can end in one that is up to 0.1 eV per atom above the lowest, with another gap and another ranking of the magnetic orders. An order of the 5f electrons can distort a crystal far more here than it really does: in our tests it strained a cubic one by 3.5%.", "The ground state's moments on uranium are the spins alone, without the orbital moments that spin–orbit coupling brings. The real moments on uranium, and their order, may be quite different, or they may vanish.", "r²SCAN puts the filled 5f levels of uranium too high and the empty ones too low, which can close a gap, and then makes its magnetic order unreliable.", "r²SCAN+rVV10 can give a metal moments that are too large, or that the real one lacks, and can choose the wrong order."], "caution": "Some of these results are doubtful; see the notes after them.", "structure": {"cell": {"a": 14.039, "b": 7.926, "c": 8.785, "beta": 109.45}, "sites": [["Cs", "2a", 0, 0, 0], ["Cs", "2a", 0.3374, 0, 0.0415], ["Hg", "2a", 0.5569, 0, 0.9148], ["U", "2a", 0.9378, 0, 0.4912], ["U", "4b", 0.1901, 0.2515, 0.497], ["S", "2a", 0.1372, 0, 0.6714], ["S", "2a", 0.2215, 0, 0.3267], ["S", "2a", 0.6631, 0, 0.6709], ["S", "2a", 0.7392, 0, 0.3218], ["S", "4b", 0.3857, 0.2644, 0.654], ["S", "4b", 0.4943, 0.267, 0.3314]], "relaxed_in": "r²SCAN+rVV10", "starting_structure": "a calculated one from the Alexandria database"}, "values": {"sites": {"Cs1": {"Vzz_1e21_V_per_m2": -13.1, "asymmetry": 0.42, "isotope": "133Cs", "quadrupole_coupling_size_MHz": 1.08, "highest_NQR_line_MHz": 0.228}, "Cs2": {"Vzz_1e21_V_per_m2": -7.79, "asymmetry": 0.96, "isotope": "133Cs", "quadrupole_coupling_size_MHz": 0.646, "highest_NQR_line_MHz": 0.125}, "Hg": {"Vzz_1e21_V_per_m2": -10.7, "asymmetry": 0.73, "Vzz_axis": "at 22° to its shortest bond (to S)", "isotope": "201Hg", "quadrupole_coupling_size_MHz": 100, "highest_NQR_line_MHz": 54.3}, "U1": {"Vzz_1e21_V_per_m2": null}, "U2": {"Vzz_1e21_V_per_m2": null}, "S1": {"Vzz_1e21_V_per_m2": -0.54, "asymmetry": 0.25, "isotope": "33S", "quadrupole_coupling_size_MHz": 0.907, "highest_NQR_line_MHz": 0.458}, "S2": {"Vzz_1e21_V_per_m2": -1.44, "asymmetry": 0.47, "isotope": "33S", "quadrupole_coupling_size_MHz": 2.41, "highest_NQR_line_MHz": 1.25}, "S3": {"Vzz_1e21_V_per_m2": 2.2, "asymmetry": 0.0, "isotope": "33S", "quadrupole_coupling_size_MHz": 3.69, "highest_NQR_line_MHz": 1.85}, "S4": {"Vzz_1e21_V_per_m2": -0.27, "asymmetry": 0.5, "isotope": "33S", "quadrupole_coupling_size_MHz": 0.454, "highest_NQR_line_MHz": 0.236}, "S5": {"Vzz_1e21_V_per_m2": 2.15, "asymmetry": 0.91, "isotope": "33S", "quadrupole_coupling_size_MHz": 3.61, "highest_NQR_line_MHz": 2.04}, "S6": {"Vzz_1e21_V_per_m2": -1.88, "asymmetry": 0.4, "isotope": "33S", "quadrupole_coupling_size_MHz": 3.15, "highest_NQR_line_MHz": 1.62}}}, "ground_state": {"method": "r²SCAN+rVV10", "program": "dft", "energy_above_hull_meV_per_atom": 102, "magnetic_order": "ferromagnetic", "kind_of_order_is_decided_in_this_method": false}, "notes_on_the_results": {"notes": ["In 10²¹ V/m², Vzz comes out as +31.8 (asymmetry 0.26) at U1 and +25.8 (asymmetry 0.72) at U2. That isn't given as a value, since the f shell may be partly filled, and this calculation can't be relied on for which of its orbitals are filled.", "At Cs1, Cs2, S1, S2, S3, S4, S5 and S6, a coarser mesh of k-points may change the gradient by up to a quarter, or by 0.04 × 10²¹ V/m² where it is small.", "Where the asymmetry is near 1, Vzz's sign and axis say little.", "The remaining notes are on the crystal's structure and ground state.", "The crystal's relaxation began in space group R3m with 14 atoms in the primitive cell, and didn't keep that symmetry.", "The magnetic order is undecided, since the lowest states are too close to rank with confidence.", "The ground state's bands, in r²SCAN+rVV10, touch or overlap only slightly, and that functional can close a real gap.", "Spin–orbit coupling takes the ground state's density of states at the Fermi level from 0.14 to 0.22 per eV per atom."]}, "run_times": {"this_property": ["r²SCAN+rVV10 single point with electric field gradients (28 atoms, 120 k-points, spin-polarised): 4.0 min on 16 vCPUs (Intel Xeon).", "r²SCAN+rVV10 single point with electric field gradients on a coarser k-mesh as a check (28 atoms, 72 k-points, spin-polarised): 2.6 min on 16 vCPUs (Intel Xeon).", "Together these used 1.8 vCPU-hours."]}}